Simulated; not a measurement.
{"formula": "C26H20N2O8", "space_group": "P-1", "property": "electric field gradients and quadrupole couplings", "method": {"name": "r²SCAN+rVV10", "program": "dft", "known_error": "In our tests on 74 crystals, 83 quadrupole couplings of various elements lay typically 10% from the measured ones, and within 25% four times in five, though small ones can be far off."}, "notes": ["The gradients are for atoms at rest. Vzz is the tensor's principal value of largest size. A coupling is the size of eQVzz/h, for the isotope's tabulated quadrupole moment Q (Stone, IAEA, INDC(NDS)-0833, 2021). A site's number counts its element's sites in the structure's order.", "Our tests had no ²H, and no ¹⁴N in a molecule. Where water or a CH₃, NH₃ or NH₄ group turns, a measured coupling is an average, and can be far smaller.", "The remaining notes are on the crystal's structure and ground state.", "In a crystal of molecules, the gap in r²SCAN+rVV10 was typically 35 to 45% narrower than by G₀W₀ in our tests."], "caution": "Some of these results are doubtful; see the notes after them.", "values": {"sites": {"C1": {"Vzz_1e21_V_per_m2": 3.64, "asymmetry": 0.71}, "C2": {"Vzz_1e21_V_per_m2": 3.29, "asymmetry": 0.36}, "C3": {"Vzz_1e21_V_per_m2": 2.24, "asymmetry": 0.53}, "C4": {"Vzz_1e21_V_per_m2": 3.68, "asymmetry": 0.1}, "C5": {"Vzz_1e21_V_per_m2": 2.96, "asymmetry": 0.11}, "C6": {"Vzz_1e21_V_per_m2": 3.04, "asymmetry": 0.1}, "C7": {"Vzz_1e21_V_per_m2": 3.71, "asymmetry": 0.84}, "C8": {"Vzz_1e21_V_per_m2": 3.59, "asymmetry": 0.06}, "C9": {"Vzz_1e21_V_per_m2": 3.05, "asymmetry": 0.01}, "C10": {"Vzz_1e21_V_per_m2": 2.96, "asymmetry": 0.72}, "C11": {"Vzz_1e21_V_per_m2": 3.83, "asymmetry": 0.11}, "C12": {"Vzz_1e21_V_per_m2": 1.98, "asymmetry": 0.79}, "C13": {"Vzz_1e21_V_per_m2": 3.21, "asymmetry": 0.71}, "H1": {"Vzz_1e21_V_per_m2": 2.88, "asymmetry": 0.03, "isotope": "2H", "quadrupole_coupling_size_MHz": 0.199, "highest_NQR_line_MHz": 0.151}, "H2": {"Vzz_1e21_V_per_m2": 2.82, "asymmetry": 0.09, "isotope": "2H", "quadrupole_coupling_size_MHz": 0.195, "highest_NQR_line_MHz": 0.15}, "H3": {"Vzz_1e21_V_per_m2": 2.14, "asymmetry": 0.18, "isotope": "2H", "quadrupole_coupling_size_MHz": 0.148, "highest_NQR_line_MHz": 0.117}, "H4": {"Vzz_1e21_V_per_m2": 2.84, "asymmetry": 0.08, "isotope": "2H", "quadrupole_coupling_size_MHz": 0.196, "highest_NQR_line_MHz": 0.151}, "H5": {"Vzz_1e21_V_per_m2": 1.34, "asymmetry": 0.26, "isotope": "2H", "quadrupole_coupling_size_MHz": 0.093, "highest_NQR_line_MHz": 0.075}, "H6": {"Vzz_1e21_V_per_m2": 2.8, "asymmetry": 0.04, "isotope": "2H", "quadrupole_coupling_size_MHz": 0.194, "highest_NQR_line_MHz": 0.147}, "H7": {"Vzz_1e21_V_per_m2": 2.92, "asymmetry": 0.03, "isotope": "2H", "quadrupole_coupling_size_MHz": 0.202, "highest_NQR_line_MHz": 0.153}, "H8": {"Vzz_1e21_V_per_m2": 2.92, "asymmetry": 0.05, "isotope": "2H", "quadrupole_coupling_size_MHz": 0.202, "highest_NQR_line_MHz": 0.154}, "H9": {"Vzz_1e21_V_per_m2": 2.77, "asymmetry": 0.06, "isotope": "2H", "quadrupole_coupling_size_MHz": 0.192, "highest_NQR_line_MHz": 0.146}, "H10": {"Vzz_1e21_V_per_m2": 2.79, "asymmetry": 0.09, "isotope": "2H", "quadrupole_coupling_size_MHz": 0.193, "highest_NQR_line_MHz": 0.149}, "O1": {"Vzz_1e21_V_per_m2": 11.8, "asymmetry": 0.13, "isotope": "17O", "quadrupole_coupling_size_MHz": 7.31, "highest_NQR_line_MHz": 2.19}, "O2": {"Vzz_1e21_V_per_m2": -13.0, "asymmetry": 0.4, "isotope": "17O", "quadrupole_coupling_size_MHz": 8.02, "highest_NQR_line_MHz": 2.34}, "O3": {"Vzz_1e21_V_per_m2": -14.6, "asymmetry": 0.15, "isotope": "17O", "quadrupole_coupling_size_MHz": 9.05, "highest_NQR_line_MHz": 2.7}, "O4": {"Vzz_1e21_V_per_m2": 12.3, "asymmetry": 0.14, "isotope": "17O", "quadrupole_coupling_size_MHz": 7.63, "highest_NQR_line_MHz": 2.28}, "N": {"Vzz_1e21_V_per_m2": -7.85, "asymmetry": 0.24, "Vzz_axis": "at 59° to its shortest bond (to C)", "isotope": "14N", "quadrupole_coupling_size_MHz": 3.88, "highest_NQR_line_MHz": 3.15}}}, "structure": {"cell": {"a": 4.639, "b": 6.835, "c": 16.662, "alpha": 99.22, "beta": 90.84, "gamma": 95.96}, "sites": [["C", "2i", 0.0445, 0.394, 0.2797], ["C", "2i", 0.1069, 0.9717, 0.5282], ["C", "2i", 0.1622, 0.5548, 0.7808], ["C", "2i", 0.1579, 0.3572, 0.7931], ["C", "2i", 0.1883, 0.7777, 0.5194], ["C", "2i", 0.2391, 0.1099, 0.5926], ["C", "2i", 0.2516, 0.1959, 0.0667], ["C", "2i", 0.3549, 0.7015, 0.8264], ["C", "2i", 0.3449, 0.3071, 0.8504], ["C", "2i", 0.3933, 0.7328, 0.5729], ["C", "2i", 0.4603, 0.547, 0.1046], ["C", "2i", 0.456, 0.3491, 0.1164], ["C", "2i", 0.4458, 0.0529, 0.6423], ["H", "2i", 0.0052, 0.2438, 0.758], ["H", "2i", 0.1018, 0.6625, 0.4702], ["H", "2i", 0.1308, 0.9165, 0.0394], ["H", "2i", 0.1848, 0.2618, 0.6052], ["H", "2i", 0.2333, 0.1798, 0.3136], ["H", "2i", 0.3107, 0.5831, 0.0599], ["H", "2i", 0.359, 0.8542, 0.8166], ["H", "2i", 0.3388, 0.1547, 0.8608], ["H", "2i", 0.4622, 0.5844, 0.5684], ["H", "2i", 0.4437, 0.8393, 0.3094], ["O", "2i", 0.0674, 0.2022, 0.2732], ["O", "2i", 0.0752, 0.2398, 0.0181], ["O", "2i", 0.1815, 0.5215, 0.3304], ["O", "2i", 0.2743, 0.0117, 0.0775], ["N", "2i", 0.4771, 0.1318, 0.3673]], "relaxed_in": "r²SCAN+rVV10", "starting_structure": "a measured one from the Crystallography Open Database"}, "ground_state": {"method": "r²SCAN+rVV10", "program": "dft", "energy_above_hull_meV_per_atom": 191, "magnetic_order": "none"}, "notes_on_the_results": {"notes": ["By Löwdin's projections, N's p orbital along the axis of Vzz holds 1.53 electrons, and the two across it 1.18 each on average. These counts move charge from anions to cations, so they compare only between sites with like neighbours, and to about 0.03 electron. In our tests such counts followed large changes of a gradient, but not always those of about 10%.", "Where the asymmetry is near 1, Vzz's sign and axis say little.", "The remaining notes are on the crystal's structure and ground state.", "Its volume ends 8% smaller than in the measured structure from which it began. The calculation leaves out thermal and zero-point expansion."]}, "run_times": {"this_property": ["r²SCAN+rVV10 single point with electric field gradients (56 atoms, 80 k-points): 23 s on 16 vCPUs (AMD EPYC).", "r²SCAN+rVV10 single point (56 atoms, 80 k-points): 43 s on 16 vCPUs (AMD EPYC).", "Together these used 18 vCPU-minutes."]}}